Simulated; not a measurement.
{"material": "amorphous SiO₂/largely crystalline HfO₂ with an oxide layer of 75% Zr and 25% Sc", "family": "dipole layers between amorphous silica and largely crystalline hafnia", "design": {"dopant": "Zr", "codopant": "Sc", "share": 25}, "added_cations_1e14_per_cm2": {"Sc": 1.81, "Zr": 5.44}, "method": "Learned potentials made this structure. NEP89 quenched the two films, and PET-MAD relaxed them, and then, with every mass set to 25 u, melted the middle of the stack at 5000 K, held it at 3200 K for 4.5 ps, cooled it to 1400 K in 9 ps and then to 100 K, and relaxed it. r²SCAN at 500 eV (PAW, Γ point, dipole correction) then relaxed it for up to 12 steps, towards 0.12 eV/Å. Atoms tagged 0 stayed where the potentials put them, and those tagged 2 moved as one body. The undoped stacks' and crystalline oxides' values were calculated beforehand in the DFT code, with the same PAW files. A threshold shift is the vacuum step of a blank, which is the same stack with a layer of HfO₂, less this stack's.", "check_against_measurements": "This method missed its check: for six elements, differences between mean shifts were 0.32 V off, where 0.25 was allowed and predicting no change gives 0.44. That supports a large change's direction, and not its size. The other quantities are unchecked. Measured with Sc alone, in other stacks: −0.05 V for a whole film of its oxide, with fixed charge taken out (Adachi et al., ECS Transactions 11(4), 157, 2007). No measured shift was compared for Zr.", "limits": "There is no silicon channel, gate metal or fixed charge, and the layer was put at the interface by hand. The potentials have no explicit long-range electrostatics. PET-MAD's energies favour large dipoles more than r²SCAN's do, so it probably exaggerates differences between layers. The slab's free faces can set its gap. The melt's height is fixed by an assumed volume for each oxide, which the added thickness mostly repeats.", "note": "This is one small glass. Its step scatters from glass to glass by 0.6 to 1.2 V, depending on the layer, so only the mean of many is a prediction. A state's shares are as the DFT code divides it among the atoms, and another division would give other shares.", "zero_of_the_shifts": "The blank only adds HfO₂ to HfO₂, which should shift nothing, yet its vacuum step lies 0.26 ± 0.05 V from that of the stack with no layer, for an unknown cause. So the zero of these shifts is unsure by about that much, and those from the blank were mostly more negative than the measured ones. This layer's mean shift is negative from the blank and positive from the stack with no layer, so the calculation doesn't show which way it moves a threshold.", "threshold_shift_of_all_cells_V": {"mean": -0.095, "standard_error": 0.066, "cells": 127, "mean_from_the_stack_with_no_layer": 0.167}, "r2SCAN": {"vacuum_step_hafnia_less_silica_eV": -1.784, "slab_gap_eV": 4.356, "highest_filled_state_shares": {"O": 0.95, "Si": 0.0, "Hf": 0.05, "Zr": 0.0, "Sc": 0.0}, "lowest_empty_state_shares": {"O": 0.37, "Si": 0.0, "Hf": 0.32, "Zr": 0.28, "Sc": 0.03}, "threshold_shift_V": -0.215, "largest_force_left_eV_per_angstrom": 0.106, "dopants": {"Sc": {"effective_coordination_number": 4.74, "oxygen_bond_angstrom": 2.054, "share_of_its_oxygens_on_Si": 0.33, "share_of_its_oxygens_on_Hf": 0.56}, "Zr": {"effective_coordination_number": 4.71, "oxygen_bond_angstrom": 2.035, "share_of_its_oxygens_on_Si": 0.28, "share_of_its_oxygens_on_Hf": 0.52}}, "Si_O_Si_bridges": 43, "oxygens_on_one_Si": 10, "O_O_bonds": 0}, "HSE06_on_that_structure": {"vacuum_step_hafnia_less_silica_eV": -1.874, "slab_gap_eV": 5.452}, "structure_from_the_learned_potentials": {"cell_angstrom": [10.5, 10.5, 29.0], "elements": "O O O O Si O O Si O O O Si O O Si O O Si O O O O O O O O O O Si O Si O Si O O Si O Si O O O O Si O Si O O Si O O Si Si Si O O Si O O O O O Si Si O Si Si O Si Si Si O O O O O O O O O O O Hf Hf O Hf Hf O O O O O O O O O O O O O Hf O Hf O Hf O O O Hf O O O O Hf O O O O O Hf O Hf O Hf Hf Hf Hf Hf Hf Hf Hf O O O Hf Hf O O Hf O O O Hf O Hf O O Zr O O O O Sc Zr O O Zr O O O O Zr O Sc O O Zr Zr", "tags": "10111101010011110011001101001001100010001001010101010111000000010100100111211111222121211122212122222212121112221111221211211111212212222222111211111111111111111111111", "positions_angstrom": [[1.085, 1.937, 9.868], [8.316, 8.392, 5.394], [5.26, 1.876, 12.43], [1.406, 0.386, 11.958], [1.062, 1.928, 11.506], [4.214, 6.96, 16.177], [6.318, 6.711, 5.215], [5.175, 3.383, 12.999], [1.421, 1.264, 5.469], [6.183, 0.655, 10.289], [6.534, 1.057, 5.894], [5.37, 5.598, 5.907], [5.039, 8.815, 10.054], [4.563, 5.139, 9.482], [0.975, 1.775, 16.64], [10.128, 2.428, 12.115], [9.181, 1.003, 5.535], [1.27, 0.757, 8.766], [7.378, 0.27, 12.712], [7.599, 2.511, 11.412], [0.269, 9.429, 5.67], [5.67, 9.144, 5.702], [8.648, 7.423, 12.127], [3.176, 7.304, 9.194], [2.613, 5.385, 7.51], [6.772, 6.369, 10.491], [7.86, 4.992, 8.071], [8.038, 2.604, 7.252], [5.394, 5.596, 10.808], [3.978, 0.631, 5.67], [2.709, 4.539, 6.126], [9.27, 6.334, 9.826], [3.844, 7.85, 10.582], [3.137, 3.019, 6.423], [5.168, 0.045, 7.967], [8.206, 8.943, 8.294], [1.298, 9.854, 9.572], [0.126, 0.5, 6.053], [1.202, 4.577, 5.534], [2.591, 0.856, 7.839], [2.154, 2.832, 12.208], [9.595, 8.329, 7.715], [6.825, 8.054, 5.976], [5.652, 4.397, 11.83], [2.78, 1.459, 6.338], [3.565, 0.356, 10.287], [8.992, 4.563, 5.732], [8.157, 7.216, 10.612], [10.44, 6.802, 5.741], [9.987, 5.249, 14.827], [10.389, 5.257, 6.214], [2.253, 10.047, 10.879], [3.793, 6.082, 8.351], [6.157, 0.845, 15.473], [9.34, 3.806, 10.05], [6.616, 1.278, 11.711], [3.939, 5.173, 5.238], [8.042, 10.459, 7.728], [7.034, 8.044, 7.605], [0.086, 0.824, 7.665], [4.993, 6.322, 7.307], [9.786, 8.22, 6.1], [7.77, 4.099, 6.722], [8.083, 8.687, 9.878], [9.235, 4.966, 8.941], [4.971, 10.372, 9.581], [6.305, 4.276, 6.063], [5.329, 0.082, 6.344], [8.919, 3.404, 11.575], [7.97, 1.132, 6.617], [10.423, 5.112, 7.849], [2.72, 8.622, 11.451], [8.673, 4.587, 12.671], [9.947, 3.546, 20.015], [5.773, 7.097, 23.731], [4.736, 5.386, 18.281], [7.52, 1.778, 18.025], [1.929, 0.07, 19.628], [6.199, 3.471, 14.293], [2.254, 5.365, 15.146], [8.536, 1.845, 21.968], [1.816, 8.842, 23.357], [4.402, 0.094, 22.258], [10.161, 1.808, 17.804], [9.649, 3.595, 22.258], [6.13, 5.399, 19.728], [5.814, 5.34, 21.775], [7.27, 10.45, 19.696], [4.686, 3.55, 20.133], [4.617, 7.119, 20.122], [8.215, 7.091, 23.783], [2.963, 0.093, 23.782], [3.287, 5.344, 21.969], [7.194, 7.169, 19.928], [0.522, 7.095, 23.729], [2.029, 3.562, 19.906], [5.773, 3.593, 23.732], [0.565, 8.841, 21.772], [2.964, 3.593, 23.785], [1.815, 5.343, 23.357], [8.214, 0.092, 23.781], [7.068, 8.842, 23.358], [9.872, 0.261, 20.041], [1.816, 1.841, 23.357], [9.969, 7.011, 20.089], [0.564, 5.344, 21.771], [10.106, 9.007, 18.229], [0.908, 8.934, 19.764], [1.662, 7.668, 16.934], [3.286, 1.844, 21.968], [8.538, 8.842, 21.968], [8.535, 5.344, 21.967], [8.762, 7.095, 18.46], [7.583, 5.458, 18.152], [7.947, 3.514, 16.314], [1.138, 0.24, 16.192], [8.214, 3.595, 23.785], [5.814, 1.835, 21.775], [3.47, 7.025, 18.186], [0.563, 1.834, 21.773], [0.754, 5.905, 16.408], [7.196, 3.573, 19.771], [7.066, 1.841, 23.359], [5.947, 8.84, 19.655], [3.57, 3.57, 18.384], [0.916, 5.26, 19.68], [0.914, 1.799, 19.639], [8.61, 3.622, 18.336], [4.401, 3.594, 22.261], [6.064, 1.69, 19.706], [2.964, 7.093, 23.782], [5.814, 8.841, 21.775], [4.814, 0.074, 20.175], [9.652, 0.094, 22.256], [7.066, 5.343, 23.359], [3.286, 8.843, 21.968], [0.523, 3.595, 23.727], [4.401, 7.095, 22.258], [5.774, 0.094, 23.731], [0.522, 0.093, 23.729], [1.968, 7.2, 19.62], [8.678, 0.039, 18.26], [6.508, 8.604, 14.794], [9.652, 7.094, 22.256], [1.041, 5.406, 12.504], [4.357, 3.644, 16.384], [6.097, 2.535, 16.391], [0.92, 2.818, 15.42], [2.193, 5.229, 17.929], [4.419, 6.69, 11.533], [7.46, 8.638, 17.85], [4.371, 5.203, 15.223], [0.222, 8.942, 16.054], [3.811, 4.009, 13.621], [10.144, 5.174, 18.052], [10.101, 6.485, 13.168], [0.254, 8.025, 14.288], [4.961, 2.022, 18.079], [8.932, 10.176, 16.06], [4.874, 8.507, 17.968], [1.642, 3.98, 13.775], [2.076, 2.205, 17.786], [7.897, 4.646, 14.686], [6.477, 5.884, 15.384], [9.552, 7.196, 16.562], [6.099, 7.598, 16.377], [7.478, 10.243, 14.616]]}, "structure_after_r2SCAN": {"cell_angstrom": [10.5, 10.5, 29.0], "elements": "O O O O Si O O Si O O O Si O O Si O O Si O O O O O O O O O O Si O Si O Si O O Si O Si O O O O Si O Si O O Si O O Si Si Si O O Si O O O O O Si Si O Si Si O Si Si Si O O O O O O O O O O O Hf Hf O Hf Hf O O O O O O O O O O O O O Hf O Hf O Hf O O O Hf O O O O Hf O O O O O Hf O Hf O Hf Hf Hf Hf Hf Hf Hf Hf O O O Hf Hf O O Hf O O O Hf O Hf O O Zr O O O O Sc Zr O O Zr O O O O Zr O Sc O O Zr Zr", "tags": "10111101010011110011001101001001100010001001010101010111000000010100100111211111222121211122212122222212121112221111221211211111212212222222111211111111111111111111111", "positions_angstrom": [[1.096, 1.944, 9.853], [8.316, 8.392, 5.394], [5.398, 1.879, 12.405], [1.454, 0.408, 11.955], [1.158, 1.951, 11.481], [4.351, 7.047, 16.032], [6.318, 6.711, 5.215], [5.324, 3.405, 12.916], [1.421, 1.264, 5.469], [6.229, 0.717, 10.213], [6.534, 1.057, 5.894], [5.37, 5.598, 5.907], [5.09, 8.848, 10.09], [4.569, 5.135, 9.466], [1.16, 1.851, 16.481], [10.267, 2.517, 12.132], [9.181, 1.003, 5.535], [1.27, 0.757, 8.766], [7.511, 0.229, 12.545], [7.728, 2.515, 11.396], [0.269, 9.429, 5.67], [5.67, 9.144, 5.702], [8.696, 7.454, 12.118], [3.228, 7.332, 9.19], [2.613, 5.385, 7.51], [6.79, 6.423, 10.447], [7.86, 4.992, 8.071], [8.038, 2.604, 7.252], [5.437, 5.611, 10.756], [3.978, 0.631, 5.67], [2.709, 4.539, 6.126], [9.282, 6.326, 9.842], [3.896, 7.866, 10.584], [3.137, 3.019, 6.423], [5.168, 0.045, 7.967], [8.206, 8.943, 8.294], [1.321, 9.862, 9.584], [0.126, 0.5, 6.053], [1.202, 4.577, 5.534], [2.591, 0.856, 7.839], [2.314, 2.832, 12.098], [9.595, 8.329, 7.715], [6.825, 8.054, 5.976], [5.778, 4.391, 11.721], [2.78, 1.459, 6.338], [3.6, 0.373, 10.288], [8.992, 4.563, 5.732], [8.18, 7.242, 10.608], [10.44, 6.802, 5.741], [10.155, 5.347, 14.668], [10.389, 5.257, 6.214], [2.297, 10.057, 10.878], [3.793, 6.082, 8.351], [6.388, 0.945, 15.331], [9.423, 3.787, 10.004], [6.724, 1.29, 11.632], [3.939, 5.173, 5.238], [8.042, 10.459, 7.728], [7.034, 8.044, 7.605], [0.086, 0.824, 7.665], [4.993, 6.322, 7.307], [9.786, 8.22, 6.1], [7.77, 4.099, 6.722], [8.116, 8.712, 9.88], [9.235, 4.966, 8.941], [5.002, 10.393, 9.577], [6.305, 4.276, 6.063], [5.329, 0.082, 6.344], [9.033, 3.429, 11.537], [7.97, 1.132, 6.617], [10.423, 5.112, 7.849], [2.769, 8.636, 11.452], [8.787, 4.658, 12.563], [10.136, 3.642, 19.855], [5.971, 7.196, 23.566], [4.924, 5.49, 18.124], [7.717, 1.883, 17.875], [2.11, 0.169, 19.459], [6.378, 3.555, 14.175], [2.417, 5.443, 14.977], [8.734, 1.944, 21.803], [2.014, 8.941, 23.192], [4.6, 0.193, 22.092], [10.354, 1.884, 17.636], [9.848, 3.694, 22.092], [6.314, 5.501, 19.564], [6.012, 5.439, 21.61], [7.459, 10.534, 19.513], [4.875, 3.656, 19.968], [4.803, 7.216, 19.962], [8.413, 7.19, 23.618], [3.161, 0.192, 23.616], [3.485, 5.443, 21.804], [7.378, 7.278, 19.764], [0.72, 7.194, 23.564], [2.215, 3.664, 19.741], [5.971, 3.692, 23.567], [0.763, 8.94, 21.607], [3.162, 3.692, 23.62], [2.013, 5.442, 23.192], [8.412, 0.192, 23.616], [7.266, 8.941, 23.193], [10.061, 0.353, 19.876], [2.014, 1.94, 23.192], [10.145, 7.108, 19.925], [0.762, 5.443, 21.606], [10.271, 9.094, 18.06], [1.076, 9.043, 19.595], [1.827, 7.763, 16.785], [3.484, 1.943, 21.803], [8.736, 8.941, 21.803], [8.733, 5.443, 21.802], [8.937, 7.201, 18.295], [7.773, 5.552, 18.011], [8.128, 3.635, 16.171], [1.333, 0.316, 16.038], [8.412, 3.694, 23.619], [6.012, 1.934, 21.61], [3.639, 7.12, 18.03], [0.761, 1.933, 21.608], [0.935, 6.007, 16.238], [7.385, 3.67, 19.621], [7.264, 1.94, 23.194], [6.122, 8.941, 19.483], [3.765, 3.667, 18.212], [1.107, 5.36, 19.513], [1.107, 1.9, 19.475], [8.793, 3.73, 18.187], [4.599, 3.693, 22.096], [6.261, 1.784, 19.541], [3.162, 7.192, 23.617], [6.012, 8.94, 21.609], [5.007, 0.177, 20.01], [9.85, 0.193, 22.091], [7.264, 5.442, 23.194], [3.484, 8.942, 21.802], [0.721, 3.694, 23.562], [4.6, 7.194, 22.093], [5.972, 0.193, 23.565], [0.72, 0.192, 23.564], [2.139, 7.311, 19.461], [8.861, 0.137, 18.08], [6.601, 8.715, 14.658], [9.85, 7.193, 22.09], [1.177, 5.43, 12.332], [4.558, 3.76, 16.236], [6.294, 2.636, 16.241], [1.07, 2.896, 15.266], [2.38, 5.331, 17.762], [4.467, 6.688, 11.52], [7.616, 8.725, 17.669], [4.518, 5.31, 15.056], [0.402, 9.027, 15.884], [3.956, 4.026, 13.517], [10.333, 5.27, 17.888], [10.272, 6.554, 13.009], [0.468, 8.06, 14.145], [5.153, 2.122, 17.923], [9.114, 10.245, 15.896], [5.023, 8.616, 17.812], [1.8, 4.036, 13.619], [2.262, 2.306, 17.614], [8.057, 4.776, 14.558], [6.625, 5.994, 15.237], [9.719, 7.285, 16.389], [6.23, 7.7, 16.236], [7.652, 10.294, 14.46]]}, "run_times": ["melt and quench of 2 cells with the learned potential PET-MAD, 64 runs (167 atoms): 2,352 to 5,204 s each on 4 vCPUs (AMD EPYC, Intel Xeon).", "r²SCAN relaxation, 128 runs (167 atoms): 99 to 1,208 s each on 16 vCPUs (AMD EPYC, Intel Xeon).", "HSE06 single point, 4 runs (167 atoms): 460 to 646 s each on 16 vCPUs (AMD EPYC)."]}